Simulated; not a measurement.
{"formula": "MnPd2Pt5", "space_group": "I4/mmm", "property": "optical response and colour of a metal", "method": {"name": "r²SCAN", "program": "dft", "known_error": "In our tests on 21 metals, its reflectance near 633 nm missed the measured one by 4 percentage points in the median, but by 19 to 28 in copper, TiN and AuAl₂, and in an earlier test by 38 in VN."}, "notes": ["The spectrum is that of independent particles, without local fields or spin–orbit coupling. The free electrons' damping isn't calculated, but taken as 0.1 eV. The transitions between bands are smeared by 0.1 eV, and their lifetimes, which would smooth peaks and dips, are left out.", "A reflectance is a flat surface's at normal incidence, and the colour is that of its mirror reflection in daylight. They and ε are means over polarisations. The film is free-standing and has that mean ε, and the sunlight is AM1.5G. The sphere is far smaller than the wavelength, and a value for a range is a mean over photon energy.", "These are the figures of the magnetic order that is given, and can change much with that order. The plasma energy and colour can be far off if the moments are false.", "The lowest plasmon is taken as the first energy at which ε₁ rises through zero with an ε₂ under 2, or under 5 if that zero is sharp.", "The remaining notes are on the crystal's structure and ground state.", "r²SCAN can give a metal moments that are too large, or that the real one lacks, and can choose the wrong order."], "values": {"unscreened_plasma_energy_of_free_electrons_eV": 5.43, "least_unscreened_plasma_energy_over_polarisations_eV": 4.39, "polarisation_of_plasmon_and_onset": "across c", "lowest_plasmon_eV": null, "interband_onset_eV": null, "reflectance_percent": {"450 nm": 66, "550 nm": 72, "633 nm": 72, "650 nm": 72}, "permittivity_at_633_nm": {"ε1": -17, "ε2": 28}, "interband_ε2": {"0.5 eV": 133, "0.75 eV": 70, "1 eV": 53, "1.25 eV": 48, "1.5 eV": 37, "2 eV": 27, "3 eV": 13, "5 eV": 4.9}, "plasmonic_quality_−ε1/ε2_at_633_nm": 0.61, "colour_CIELAB": {"L*": 88, "a*": -1, "b*": 5, "C*": 5}, "sunlight_absorbed_by_an_opaque_piece_percent": 26, "daylight_through_a_10_nm_film_percent": 17, "width_of_hyperbolic_range_eV": 0.0, "absorption_of_a_small_sphere_in_water_um2_per_um3": {"400 to 700 nm": 13, "700 to 1350 nm": 2.8}, "mean_interband_ε2_from_800_to_2500_nm": 62}, "structure": {"cell": {"a": 3.904, "c": 15.776}, "sites": [["Mn", "2a", 0, 0, 0], ["Pd", "4e", 0, 0, 0.2533], ["Pt", "2b", 0, 0, 0.5], ["Pt", "8g", 0, 0.5, 0.1224]], "relaxed_in": "r²SCAN", "starting_structure": "a guess, made by putting other elements into another crystal's structure, and relaxing or resizing it with learned potentials"}, "ground_state": {"method": "r²SCAN", "program": "dft", "energy_above_hull_meV_per_atom": 0, "magnetic_order": "ferromagnetic"}, "notes_on_the_results": {"notes": ["The free electrons' plasma energy is 5.43 eV (5.9 across c and 4.4 along c). The plasmon is given for light polarised across c, where the crystal conducts best. That polarisation's ε₁ first rises through zero at 7.50 eV, but with an ε₂ of 3.3 that is too damped to count as a plasmon. With such a loss a zero counts only if its width is under a fifth of its energy, and this one's width is 5.59 eV. That polarisation has no plasmon up to 24 eV.", "For light polarised across c, the ε₂ of the transitions between bands is already over 1 at 0.3 eV, the lowest energy that is looked at, so no onset is given.", "The absorption of a small sphere of it in water has no strong, clear peak between 0.5 and 5 eV, but rises to 109 μm² per μm³ by 5 eV. The sphere's plasmon needs ε₁ near −3.5 and a small ε₂.", "From 7.21 eV to 7.49 eV, ε₁ is negative for one polarisation and positive for another. But to count as hyperbolic it has to be larger in size than ε₂ in both, and no such range is 0.05 eV wide. Within that stretch it comes nearest at 7.43 eV, where ε is −0.07 + 3.4i across c and 0.07 + 3.3i along c."]}, "run_times": {"this_property": ["r²SCAN single point with independent-particle optics (8 atoms, 800 k-points, 400-point k-mesh for the optics, 153 bands, k·p interpolation between the k-points, spin-polarised): 4.5 min on 4 vCPUs (AMD EPYC)."]}}